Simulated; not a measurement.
{"formula": "HfW2O8", "space_group": "P2_13", "property": "point defect", "of": {"defect": "interstitial W"}, "method": {"name": "r²SCAN supercell at one k-point, searched from several starting structures in PBEsol, corrected for its size, and set against HSE06's band edges", "program": "VASP 6.6.1, with our DFT code for the band edges and the permittivity, and pydefect 0.10.1 for the correction"}, "notes": ["The band edges are HSE06's, by our DFT code, 5.4 eV apart. Aligned by the mean electrostatic potential, HSE06's valence-band top lies 0.69 eV below r²SCAN's, and its conduction-band bottom 0.42 eV above r²SCAN's, whose gap is 4.33 eV with the supercell's settings. These values leave out spin–orbit coupling, which narrows the ground state's gap by 0.07 eV. Unless it is said below, a deep level stays put while those edges move, so its depth changes by that edge's shift.", "Each charge's spin was chosen at a k-point that splits degenerate levels, and in PBEsol unless another came close there, so a higher one may be the true one. Only its likeliest places were calculated, so a lower one may have been missed. Only the nearest neighbours are listed, so longer bonds may be left out.", "The remaining notes are on the crystal's structure and ground state.", "In a wide-gap oxide of Ti, V, Nb, Ta, Mo or W, the gap in r²SCAN is typically 0 to 15% below the measured edge of absorption, by our tests."], "caution": "Some of these results are doubtful; see the notes after them.", "structure": {"cell": {"a": 9.171}, "sites": [["Hf", "4a", 0.2515, 0.2515, 0.2515], ["W", "4a", 0.5913, 0.5913, 0.5913], ["W", "4a", 0.8509, 0.8509, 0.8509], ["O", "4a", 0.4834, 0.4834, 0.4834], ["O", "4a", 0.7418, 0.7418, 0.7418], ["O", "12b", 0.038, 0.8069, 0.8178], ["O", "12b", 0.0446, 0.3028, 0.188]], "relaxed_in": "r²SCAN", "starting_structure": "a calculated one from the Materials Project"}, "values": {"stable_charges": null, "transition_levels": null, "formation_energy_with_fermi_level_at_valence_band_top_eV": null, "formation_energy_with_fermi_level_in_mid_gap_eV": null}, "ground_state": {"method": "r²SCAN", "program": "our DFT code", "energy_above_hull_meV_per_atom": 40, "magnetic_order": "none"}, "notes_on_the_results": {"notes": ["Charges from +6 to 0 were calculated, in a supercell of 88 atoms whose images lie 13.0 Å apart. There, at one mean-value k-point, away from Γ, VASP relaxed 17 defect structures with PBEsol, and then, with r²SCAN, the best at each charge that the defect held. A relaxation stops, often at its first step in the second functional, once it is predicted to gain under 4 meV more in the first or 8 meV in the second, and that gain is counted. One that runs out of steps may have up to 50 meV left. The size correction (after Kumagai and Oba) uses a static permittivity of 10.3.", "The defect's levels aren't settled, since at a charge of +6, +4, +2 and 0 the whole cell rearranged. Started from the same rearrangement, the perfect supercell gains nothing that matters in PBEsol, so the rearrangement is the defect's own, and reaches too far for this cell.", "The study goes on without counting those runs of the defect, so none of the numbers below is settled. That leaves no calculated state at a charge of +6 and 0, though one there may be stable. It may lie far lower, so any formation energy below may be far too high, and any charge beyond those that were calculated is a guess. As the Fermi level rises through the gap, the defect's charge goes from +5 to +3, then +2, then +1, then 0. (+5/+3) lies 3.00 eV above the valence-band top and 2.44 eV below the conduction-band bottom. It takes more than one electron at once (negative U), and there the charge +4 lies 0.58 eV higher. (+3/+2) lies 3.22 eV above the valence-band top and 2.22 eV below the conduction-band bottom. (+2/+1) lies 3.24 eV above the valence-band top and 2.20 eV below the conduction-band bottom. (+1/0) isn't settled: at a charge of 0, a state that holds its electron may be missing. It isn't known whether the defect can turn negative.", "At a charge of +3, with one unpaired electron and 67% of the atoms' spin on one W, it has 6 O at 1.84 to 2.11 Å. At a charge of +5, with one unpaired electron and 77% of the atoms' spin on one W, it has 6 O at 1.76 to 2.14 Å, and 2 O atoms have moved 2.5 to 2.9 Å off their sites. At a charge of +2, it has 6 O at 1.89 to 2.12 Å. At a charge of +1, with three unpaired electrons and 85% of the atoms' spin on three W, it has 6 O at 1.93 to 2.16 Å, and 2 O atoms have moved 0.6 to 0.8 Å off their sites.", "Formation energy, not settled: 4.25 eV with the Fermi level in mid-gap (−9.35 eV at the valence-band top and 8.32 eV or less at the conduction-band bottom), under the conditions of growth that favour the defect most, with a chemical potential, counted from the element at 0 K, of −2.39 eV for W, in equilibrium with solid WO₃ from the Materials Project and solid W₉O₂₆ (structure by analogy). Under the conditions that favour it least, it costs 3.56 eV more. Where the energy is below zero, the defect would form until it had moved the Fermi level. These energies put the crystal 40 meV per atom above its competing phases of other formulas, so it is taken as level with them, which narrows the chemical potentials' range or fixes them.", "At a charge of +2 the defect can capture a hole from the valence-band top, which frees 3.22 eV. Its luminescence isn't settled, since its levels aren't, so these numbers are only for information. The atoms then move, by 2.8 amu^½ Å in mass-weighted distance, and give 0.68 eV to phonons, so the emission peaks at 2.54 eV. Of that relaxation, 0.35 eV is the correction for the cell's size, mostly for the ions' polarisation beyond it. The motion and its forces are only those within the cell. By the forces that set off that motion, the phonons' mean energy is 70 meV, and so the Huang–Rhys factor is 9.7. That makes the band 0.51 eV wide at half its height in the cold, and 0.55 eV at 300 K. The two states' parabolas cross 2.4 eV up, which is the classical barrier to capture without light. Any error in HSE06's gap passes into these energies.", "At a charge of +6, +5, +4, +2 and 0 at least one starting structure didn't settle, or rearranged the whole cell, and is left out. Where W has a partly filled d or f shell, its levels are less sure, since r²SCAN misplaces such a shell. At a charge of +5 the correction for the cell's size is 3.7 eV. It takes the charge as a point, and hasn't been tested here at so high a charge, so what rests on that state is less sure than usual.", "These further numbers aren't settled. States at a charge of +6, +4, +2 and 0 aren't counted, since the whole cell rearranged. If they are counted, then by r²SCAN's own states, at +6, +5, +4, +3, +2, +1 and 0, (+6/+5) lies 1.96 eV above the valence-band top, (+5/+4) lies 2.52 eV above the valence-band top, (+4/+2) lies 2.40 eV below the conduction-band bottom, (+2/+1) lies 1.59 eV below the conduction-band bottom and (+1/0) lies 1.50 eV below the conduction-band bottom. The formation energy in mid-gap is then 4.05 eV, under the conditions of growth that favour the defect most."], "on_the_method": {"known_error": "This sort of defect wasn't checked systematically, but donors' levels deeper than 0.1 eV were 0.4 eV from measured ones on average, and anion vacancies' 0.6 eV; formation energies were 0.5 eV off for Schottky and Frenkel pairs, nearly all in halides, and a like calculation of neutral oxygen vacancies was 0.8 eV off."}}, "run_times": {"this_property": ["Our DFT code, HSE06 single point with band energies (44 atoms, 2×2×2 k-mesh, bands at 1 k-point): 3.5 min on 16 vCPUs (AMD EPYC).", "Our DFT code, r²SCAN single point with band energies (44 atoms, 32 k-points, bands at 4 k-points): 16 s on 16 vCPUs (AMD EPYC).", "Our DFT code, r²SCAN DFPT Γ-point phonons, permittivity and Born charges with their ground state (44 atoms, 3×3×3 k-mesh, further k-points of its own for the field's response): 4.9 min on 16 vCPUs (AMD EPYC).", "pydefect, finite-size charge corrections, 25 runs: 2 to 3 s each on 4 vCPUs, summing to 55 s.", "Its runs, timed or not, include those on the perfect crystal, and any on an element, but not those behind its hull of competing phases."]}}